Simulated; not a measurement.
{"material": "Pt(001) on Ga₂O₃(0001) (corundum structure)", "family": "metal films on oxides and halides", "design": {"metal": "Pt(001)", "substrate": "alpha-Ga2O3(0001)"}, "interface": "Pt(001) on Ga₂O₃(0001) (corundum structure)", "metal_structure": "fcc", "model": "A clean film on a clean face, at 0 K. It is strained to a common cell with at least six of its atoms to a layer, and never to a smaller one or a multiple of that, even where the two lattices match, so it usually meets the face at many different sites. The work of adhesion is the work to part them, or twice the metal's surface energy if that is less. The contact angle follows from it by the Young–Dupré equation.", "method": "r²SCAN+rVV10 with PAW at 450 eV, in the DFT code. The learned potential PET-MAD searched for the face's reconstruction and the film's placing, and DFT relaxed the lowest that it found, with the ceramic's lower half held and the film's outer layers rigid. There is no dipole correction. Each material's crystal and surface energy, and an insulator's band edges, were calculated once beforehand, and aren't among this design's timed runs.", "check_against_measurements": {"summary": "The work of adhesion was compared with published wetting, mostly read at second hand (Harding 1970, Ogino 1973, Li 1992, Gladkikh 2015, and others). Nearly all is of liquid drops, whose works were divided by 0.78, the median ratio of the liquids' measured tensions to the calculated surface energies. On 46 pairs, changes were 0.73 J/m² off, against 0.84 for predicting none, but changes of substrate alone were no better than predicting none, and Fe, Co and Ni on silica came out about 1 J/m² too low. So the least change is supported only for a change of metal. A single contact angle, fitted to all pairs, does better, at 0.60. Pairs that reacted in the laboratory were left out, though some are allowed here, such as Ti on MgO. The angle was not scored, and the height and the barrier are unchecked. Three pairs that were found later, on Y₂O₃ and BaTiO₃, were missed by 0.4 to 0.6 J/m², and leave those figures nearly as they are. Only 16 of the listed crystals were compared, so the rest are unchecked, as are films of Sb, Bi and compounds.", "properties": {"work of adhesion": {"bar": "missed, with an error in a change of 0.73 J/m² where at most 0.45 was allowed, and 73% of signs right where 80% were needed", "least_change_taken_as_resolved": "0.8 J/m²"}}, "failed": {"a work of adhesion's change between two substrates": "an error in a change of 0.68 J/m², against a bar of 0.45 and 0.60 for predicting no change"}}, "known_limit": "The work to part is the strained film's, while the metal's surface energy is the unstrained one. The contact angle, the cap on the work of adhesion and any interface energy therefore mix the two, and may be biased where the strain changes the film's area by over 5%, as it does in this cell. The size of that bias wasn't calculated.", "caution": "Some of these results are doubtful; see the notes after them.", "work_of_adhesion_J_per_m2": 1.53, "work_to_part_J_per_m2": 1.53, "work_to_part_before_sides_relax_J_per_m2": 2.3, "work_to_part_by_PET_MAD_J_per_m2": 0.95, "given_back_as_sides_relax_J_per_m2": {"film": 0.27, "ceramic": 0.51}, "contact_angle_degrees": 113, "metal_surface_energy_J_per_m2": 2.5, "ceramic_surface_energy_mean_of_both_faces_J_per_m2": 1.48, "first_layer_above_highest_ceramic_atom_angstrom": 1.93, "first_layer_to_nearest_ceramic_atom": {"Pt–Ga": {"least_angstrom": 2.45, "mean_angstrom": 2.66, "film_atoms": 15, "film_atoms_near_the_least": 13, "near_means_within_angstrom": 0.35}, "Pt–O": {"least_angstrom": 2.28, "mean_angstrom": 2.56, "film_atoms": 15, "film_atoms_near_the_least": 9, "near_means_within_angstrom": 0.35}}, "in_the_top_angstrom_of_a_cell_of_the_bare_face": "2 Ga and 3 O", "area_angstrom2": 107.2, "film_principal_strains": [-0.0185, -0.0555], "angle_as_laid_between_film_shortest_in_plane_bond_and_face_shortest_repeat_degrees": 12.2, "k_mesh": [3, 2, 1], "electron_barrier_with_HSE06_edges_eV": 2.14, "ceramic_HSE06_gap_on_its_mesh_eV": 4.76, "barrier_range_over_the_middle_atoms_eV": 0.28, "barrier_definition": "The bulk's HSE06 conduction edge, lined up on the electrostatic potential at the slab's middle atoms, less the slab's r²SCAN+rVV10 Fermi level. The range is the span of those atoms' line-ups. That span is between single sites of a thin, relaxed slab, and isn't the mean's error. In 173 test designs the innermost atoms alone moved the mean by at most about 0.25 eV.", "bulk_HSE06_and_r2SCAN_edges_seconds_on_16_CPUs": 32, "structure_relaxed_by_PET_MAD": {"cell_angstrom": [[0.0, 8.616, 0.0], [-12.436, 4.308, 0.0], [0.0, 0.0, 26.696]], "elements": ["Ga", "Ga", "Ga", "Ga", "Ga", "O", "O", "O", "O", "O", "O", "O", "O", "O", "O", "O", "O", "O", "O", "O", "Ga", "Ga", "Ga", "Ga", "Ga", "Ga", "Ga", "Ga", "Ga", "Ga", "O", "O", "O", "O", "O", "O", "O", "O", "O", "O", "O", "O", "O", "O", "O", "Ga", "Ga", "Ga", "Ga", "Ga", "Ga", "Ga", "Ga", "Ga", "Ga", "O", "O", "O", "O", "O", "O", "O", "O", "O", "O", "O", "O", "O", "O", "O", "Ga", "Ga", "Ga", "Ga", "Ga", "Ga", "Ga", "Ga", "Ga", "Ga", "O", "O", "O", "O", "O", "O", "O", "O", "O", "O", "O", "O", "O", "O", "O", "Ga", "Ga", "Ga", "Ga", "Ga", "Pt", "Pt", "Pt", "Pt", "Pt", "Pt", "Pt", "Pt", "Pt", "Pt", "Pt", "Pt", "Pt", "Pt", "Pt", "Pt", "Pt", "Pt", "Pt", "Pt", "Pt", "Pt", "Pt", "Pt", "Pt", "Pt", "Pt", "Pt", "Pt", "Pt", "Pt", "Pt", "Pt", "Pt", "Pt", "Pt", "Pt", "Pt", "Pt", "Pt", "Pt", "Pt", "Pt", "Pt", "Pt", "Pt", "Pt", "Pt", "Pt", "Pt", "Pt", "Pt", "Pt", "Pt", "Pt", "Pt", "Pt", "Pt", "Pt", "Pt"], "positions_angstrom": [[-7.464, 7.177, 5.5], [-9.951, 11.486, 5.5], [-0.002, 2.869, 5.5], [-2.49, 7.177, 5.5], [-4.977, 2.869, 5.5], [-3.426, 5.679, 5.609], [-5.914, 9.987, 5.609], [-8.401, 5.679, 5.609], [-10.888, 9.987, 5.609], [-0.939, 1.371, 5.609], [-5.697, 7.116, 5.609], [-8.185, 11.424, 5.609], [-10.672, 7.116, 5.609], [-0.723, 7.116, 5.609], [-3.21, 2.808, 5.609], [-5.806, 4.431, 5.609], [-8.293, 8.739, 5.609], [-10.78, 4.431, 5.609], [-0.831, 4.431, 5.609], [-3.319, 8.739, 5.609], [-7.464, 4.306, 6.5], [-9.951, 8.614, 6.5], [-0.002, 8.614, 6.5], [-2.489, 4.306, 6.5], [-4.976, 8.614, 6.5], [-4.976, 5.742, 6.855], [-7.463, 10.05, 6.855], [-9.951, 5.742, 6.855], [-0.002, 5.742, 6.855], [-2.489, 1.434, 6.855], [-4.027, 4.309, 7.846], [-6.514, 8.617, 7.846], [-9.001, 4.309, 7.846], [-11.489, 8.617, 7.846], [-1.54, 8.617, 7.846], [-9.182, 7.281, 7.846], [-11.67, 11.589, 7.846], [-1.72, 2.973, 7.846], [-4.208, 7.281, 7.846], [-6.695, 2.973, 7.846], [-6.692, 5.638, 7.846], [-9.179, 9.946, 7.846], [-11.666, 5.638, 7.846], [-1.717, 5.638, 7.846], [-4.205, 9.946, 7.846], [-7.462, 7.18, 8.686], [-9.949, 11.488, 8.686], [0.0, 2.872, 8.686], [-2.487, 7.18, 8.686], [-4.974, 2.872, 8.686], [-7.464, 4.298, 9.266], [-9.951, 8.616, 9.258], [0.003, -0.002, 9.271], [-2.487, 4.31, 9.261], [-4.982, 8.617, 9.26], [-5.924, 7.168, 10.086], [-8.396, 11.481, 10.209], [-10.94, 7.198, 10.093], [-0.971, 7.174, 10.123], [-3.437, 2.878, 10.104], [-8.232, 8.519, 10.1], [-10.679, 4.199, 10.105], [-0.774, 4.214, 10.165], [-3.245, 8.48, 10.121], [-5.738, 4.174, 10.132], [-8.248, 5.835, 10.09], [-10.692, 10.157, 10.128], [-0.796, 1.535, 10.125], [-3.268, 5.835, 10.155], [-5.769, 10.17, 10.1], [-4.994, 5.738, 11.051], [-7.462, 10.015, 11.09], [-9.969, 5.765, 11.032], [0.025, 5.764, 11.078], [-2.507, 1.43, 11.049], [-7.465, 7.168, 11.422], [-9.933, 11.479, 11.487], [-0.009, 2.879, 11.461], [-2.496, 7.177, 11.457], [-4.99, 2.833, 11.432], [-6.519, 5.776, 12.258], [-9.06, 10.086, 12.493], [-11.492, 5.807, 12.28], [-1.562, 5.798, 12.377], [-4.04, 1.444, 12.237], [-4.26, 4.302, 12.398], [-6.738, 8.667, 12.293], [-9.216, 4.346, 12.496], [-11.726, 8.685, 12.443], [-1.741, 8.636, 12.449], [-4.159, 7.042, 12.397], [-6.627, 2.724, 12.469], [-9.132, 7.036, 12.248], [-11.621, 11.386, 12.269], [-1.669, 2.699, 12.388], [-7.423, 4.345, 12.907], [-9.943, 8.499, 12.928], [0.075, 8.642, 12.852], [-2.476, 4.266, 12.822], [-5.012, 8.651, 12.86], [-6.616, 11.171, 14.744], [-4.472, 9.489, 15.144], [-4.357, 6.844, 14.718], [-4.427, 12.786, 14.652], [-9.429, 13.204, 14.754], [-9.179, 10.343, 14.726], [-6.96, 8.328, 15.109], [-6.76, 14.144, 15.027], [-12.05, 14.854, 15.138], [-11.786, 12.027, 15.058], [-11.779, 9.02, 14.809], [-9.493, 15.96, 15.144], [-2.239, 11.169, 14.824], [-14.44, 12.808, 14.67], [-14.193, 18.737, 14.682], [-4.785, 13.332, 17.108], [-3.636, 10.948, 17.154], [-2.921, 8.196, 17.088], [-2.325, 5.564, 17.115], [-7.9, 15.093, 17.22], [-7.299, 12.443, 17.056], [-6.154, 10.028, 17.169], [-5.39, 7.326, 17.119], [-11.089, 16.741, 17.189], [-10.337, 14.1, 17.116], [-9.774, 11.513, 17.013], [-8.642, 9.119, 17.132], [-13.6, 16.075, 17.124], [-12.878, 13.288, 17.177], [-12.245, 10.53, 17.13], [-5.368, 11.632, 19.234], [-4.538, 9.047, 19.234], [-3.709, 6.462, 19.234], [-2.88, 12.494, 19.234], [-8.684, 13.355, 19.234], [-7.855, 10.77, 19.234], [-7.026, 8.185, 19.234], [-6.197, 14.217, 19.234], [-12.0, 15.078, 19.234], [-11.171, 12.494, 19.234], [-10.342, 9.909, 19.234], [-9.513, 15.94, 19.234], [-2.051, 9.909, 19.234], [-13.658, 11.632, 19.234], [-12.829, 17.663, 19.234], [-4.538, 13.355, 21.196], [-3.709, 10.77, 21.196], [-2.88, 8.186, 21.196], [-2.051, 5.601, 21.196], [-7.855, 15.078, 21.196], [-7.026, 12.494, 21.196], [-6.197, 9.909, 21.196], [-5.368, 7.324, 21.196], [-11.171, 16.802, 21.196], [-10.342, 14.217, 21.196], [-9.513, 11.632, 21.196], [-8.684, 9.047, 21.196], [-13.658, 15.94, 21.196], [-12.829, 13.355, 21.196], [-12.0, 10.77, 21.196]]}, "structure_relaxed_by_DFT": {"cell_angstrom": [[0.0, 8.616, 0.0], [-12.436, 4.308, 0.0], [0.0, 0.0, 26.696]], "elements": ["Ga", "Ga", "Ga", "Ga", "Ga", "O", "O", "O", "O", "O", "O", "O", "O", "O", "O", "O", "O", "O", "O", "O", "Ga", "Ga", "Ga", "Ga", "Ga", "Ga", "Ga", "Ga", "Ga", "Ga", "O", "O", "O", "O", "O", "O", "O", "O", "O", "O", "O", "O", "O", "O", "O", "Ga", "Ga", "Ga", "Ga", "Ga", "Ga", "Ga", "Ga", "Ga", "Ga", "O", "O", "O", "O", "O", "O", "O", "O", "O", "O", "O", "O", "O", "O", "O", "Ga", "Ga", "Ga", "Ga", "Ga", "Ga", "Ga", "Ga", "Ga", "Ga", "O", "O", "O", "O", "O", "O", "O", "O", "O", "O", "O", "O", "O", "O", "O", "Ga", "Ga", "Ga", "Ga", "Ga", "Pt", "Pt", "Pt", "Pt", "Pt", "Pt", "Pt", "Pt", "Pt", "Pt", "Pt", "Pt", "Pt", "Pt", "Pt", "Pt", "Pt", "Pt", "Pt", "Pt", "Pt", "Pt", "Pt", "Pt", "Pt", "Pt", "Pt", "Pt", "Pt", "Pt", "Pt", "Pt", "Pt", "Pt", "Pt", "Pt", "Pt", "Pt", "Pt", "Pt", "Pt", "Pt", "Pt", "Pt", "Pt", "Pt", "Pt", "Pt", "Pt", "Pt", "Pt", "Pt", "Pt", "Pt", "Pt", "Pt", "Pt", "Pt", "Pt", "Pt"], "positions_angstrom": [[-7.464, 7.177, 5.5], [-9.951, 11.486, 5.5], [-0.002, 2.869, 5.5], [-2.49, 7.177, 5.5], [-4.977, 2.869, 5.5], [-3.426, 5.679, 5.609], [-5.914, 9.987, 5.609], [-8.401, 5.679, 5.609], [-10.888, 9.987, 5.609], [-0.939, 1.371, 5.609], [-5.697, 7.116, 5.609], [-8.185, 11.424, 5.609], [-10.672, 7.116, 5.609], [-0.723, 7.116, 5.609], [-3.21, 2.808, 5.609], [-5.806, 4.431, 5.609], [-8.293, 8.739, 5.609], [-10.78, 4.431, 5.609], [-0.831, 4.431, 5.609], [-3.319, 8.739, 5.609], [-7.464, 4.306, 6.5], [-9.951, 8.614, 6.5], [-0.002, 8.614, 6.5], [-2.489, 4.306, 6.5], [-4.976, 8.614, 6.5], [-4.976, 5.742, 6.855], [-7.463, 10.05, 6.855], [-9.951, 5.742, 6.855], [-0.002, 5.742, 6.855], [-2.489, 1.434, 6.855], [-4.027, 4.309, 7.846], [-6.514, 8.617, 7.846], [-9.001, 4.309, 7.846], [-11.489, 8.617, 7.846], [-1.54, 8.617, 7.846], [-9.182, 7.281, 7.846], [-11.67, 11.589, 7.846], [-1.72, 2.973, 7.846], [-4.208, 7.281, 7.846], [-6.695, 2.973, 7.846], [-6.692, 5.638, 7.846], [-9.179, 9.946, 7.846], [-11.666, 5.638, 7.846], [-1.717, 5.638, 7.846], [-4.205, 9.946, 7.846], [-7.462, 7.18, 8.686], [-9.949, 11.488, 8.686], [0.0, 2.872, 8.686], [-2.487, 7.18, 8.686], [-4.974, 2.872, 8.686], [-7.464, 4.301, 9.268], [-9.948, 8.617, 9.262], [0.002, -0.001, 9.274], [-2.49, 4.31, 9.262], [-4.984, 8.62, 9.265], [-5.924, 7.17, 10.078], [-8.407, 11.483, 10.174], [-10.941, 7.193, 10.07], [-0.977, 7.17, 10.101], [-3.441, 2.873, 10.082], [-8.225, 8.53, 10.083], [-10.682, 4.209, 10.082], [-0.776, 4.22, 10.136], [-3.246, 8.482, 10.098], [-5.735, 4.18, 10.105], [-8.25, 5.843, 10.067], [-10.702, 10.162, 10.104], [-0.8, 1.537, 10.103], [-3.275, 5.836, 10.136], [-5.78, 10.171, 10.08], [-4.998, 5.736, 11.05], [-7.47, 10.028, 11.093], [-9.965, 5.765, 11.03], [0.02, 5.766, 11.063], [-2.511, 1.425, 11.038], [-7.465, 7.177, 11.408], [-9.947, 11.491, 11.456], [-0.008, 2.891, 11.434], [-2.504, 7.177, 11.437], [-4.997, 2.835, 11.408], [-6.536, 5.772, 12.225], [-9.064, 10.099, 12.444], [-11.504, 5.818, 12.256], [-1.576, 5.793, 12.351], [-4.051, 1.446, 12.2], [-4.261, 4.31, 12.354], [-6.743, 8.67, 12.29], [-9.23, 4.371, 12.434], [-11.716, 8.706, 12.369], [-1.755, 8.643, 12.403], [-4.169, 7.053, 12.362], [-6.64, 2.739, 12.405], [-9.141, 7.061, 12.2], [-11.639, 11.417, 12.222], [-1.674, 2.706, 12.339], [-7.447, 4.341, 12.881], [-9.942, 8.516, 12.91], [0.049, 8.663, 12.842], [-2.485, 4.259, 12.811], [-5.011, 8.659, 12.859], [-6.6, 11.201, 14.742], [-4.488, 9.435, 15.144], [-4.348, 6.819, 14.683], [-4.379, 12.783, 14.639], [-9.479, 13.311, 14.73], [-9.178, 10.458, 14.692], [-6.966, 8.281, 15.08], [-6.73, 14.091, 14.963], [-12.016, 14.817, 15.071], [-11.745, 11.939, 14.975], [-11.733, 9.07, 14.764], [-9.524, 16.036, 15.124], [-2.218, 11.136, 14.763], [-14.428, 12.794, 14.672], [-14.155, 18.725, 14.641], [-4.617, 13.353, 17.099], [-3.668, 10.901, 17.1], [-2.897, 8.187, 17.09], [-2.159, 5.588, 17.078], [-7.898, 15.1, 17.133], [-7.145, 12.488, 17.062], [-6.185, 9.985, 17.14], [-5.371, 7.289, 17.074], [-11.151, 16.777, 17.145], [-10.342, 14.159, 17.106], [-9.625, 11.599, 16.985], [-8.673, 9.115, 17.082], [-13.624, 16.0, 17.084], [-12.849, 13.277, 17.096], [-12.098, 10.629, 17.171], [-5.381, 11.625, 19.164], [-4.552, 9.04, 19.164], [-3.722, 6.455, 19.164], [-2.893, 12.486, 19.164], [-8.697, 13.348, 19.164], [-7.868, 10.763, 19.164], [-7.039, 8.178, 19.164], [-6.21, 14.21, 19.164], [-12.013, 15.071, 19.164], [-11.184, 12.486, 19.164], [-10.355, 9.902, 19.164], [-9.526, 15.933, 19.164], [-2.064, 9.902, 19.164], [-13.672, 11.625, 19.164], [-12.842, 17.656, 19.164], [-4.552, 13.348, 21.127], [-3.722, 10.763, 21.127], [-2.893, 8.178, 21.127], [-2.064, 5.594, 21.127], [-7.868, 15.071, 21.127], [-7.039, 12.486, 21.127], [-6.21, 9.902, 21.127], [-5.381, 7.317, 21.127], [-11.184, 16.794, 21.127], [-10.355, 14.21, 21.127], [-9.526, 11.625, 21.127], [-8.697, 9.04, 21.127], [-13.671, 15.933, 21.127], [-12.842, 13.348, 21.127], [-12.013, 10.763, 21.127]]}, "notes_on_the_results": {"warnings": ["The first layer's atoms have moved sideways against one another by 0.8 Å in rms, so that layer has turned or rearranged under the rest of the film, and the results are for that structure. In PET-MAD this placing takes 0.95 J/m² to part, against a median of 0.79 for all 16.", "The ceramic's top, from which the height is taken, is at its highest Ga, and 0.47 Å above the bare face's. Of the atoms in its outer 1 Å, 5 of 10 Ga have risen by 0.37 to 0.47 Å, 1 of 15 O has risen by 0.11 Å and 4 of 15 O have sunk by 0.11 to 0.14 Å. The rest have kept their heights within 0.1 Å."]}, "run_times": ["search of a film's placings with PET-MAD (160 atoms): 170 s on 16 vCPUs (AMD EPYC).", "r²SCAN+rVV10 relaxation of a slab, 6 runs (60 to 160 atoms): 100 to 1,215 s each on 16 vCPUs (AMD EPYC, Intel Xeon).", "r²SCAN+rVV10 levels of a slab (160 atoms): 147 s on 16 vCPUs (Intel Xeon)."]}